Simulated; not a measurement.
{"material": "amorphous Zr₆₃Ti₂₄Al₁₃", "nominal_atomic_percent": {"Al": 13.0, "Ti": 24.0, "Zr": 63.0}, "how_its_cells_were_made": "The learned potential PET-MAD-S 1.6 cooled 6 melts of about 100 atoms (starting temperature 2100 to 2400 K) at 24 to 230 K/ps, with its pressure corrected to DFT's, to 45% of their starting temperature, and then to 300 K in a few ps. VASP, in r²SCAN at one k-point, without spin, then relaxed each glass's atoms and volume at 0 K. So fast a quench leaves more disorder than a real glass has, and the composition may really crystallise or unmix.", "cell": "Number 1 of 6. One cell's values scatter about the glass's.", "atoms_in_the_cell": {"Al": 14, "Ti": 25, "Zr": 66}, "structure": {"method": "A learned potential's quench, relaxed in r²SCAN by VASP.", "cubic_cell_side_angstrom": 12.982, "positions_angstrom": {"Al": [[7.21, 5.27, 0.78], [0.71, 3.06, 12.09], [2.44, 6.35, 9.05], [2.34, 12.49, 8.84], [8.64, 1.95, 7.02], [7.33, 6.25, 9.68], [1.58, 4.54, 1.54], [5.04, 9.89, 6.81], [2.76, 10.75, 0.84], [4.2, 12.57, 6.64], [9.02, 8.56, 10.21], [10.65, 9.12, 8.05], [0.73, 3.01, 5.91], [4.85, 5.55, 4.52]], "Ti": [[4.71, 7.0, 10.5], [5.67, 12.21, 0.79], [6.79, 9.5, 4.53], [0.14, 0.73, 7.34], [6.28, 7.1, 2.58], [0.92, 11.9, 2.54], [1.12, 10.88, 11.2], [11.41, 1.62, 0.02], [11.05, 10.09, 2.63], [2.84, 7.42, 1.58], [2.1, 10.87, 6.44], [4.35, 8.21, 4.39], [8.95, 3.37, 12.84], [0.3, 8.05, 8.62], [8.06, 12.92, 9.04], [11.42, 12.87, 2.27], [8.18, 7.83, 7.33], [10.63, 1.17, 8.92], [4.84, 6.83, 0.05], [7.97, 1.58, 4.31], [6.64, 12.38, 3.21], [11.58, 4.29, 0.55], [8.87, 8.16, 3.02], [7.52, 6.67, 4.96], [8.22, 5.19, 7.24]], "Zr": [[11.98, 8.84, 10.87], [9.63, 4.07, 4.97], [6.09, 3.57, 6.28], [5.08, 1.48, 4.45], [5.2, 11.81, 9.17], [7.6, 11.04, 11.51], [10.19, 12.23, 6.96], [11.11, 3.48, 10.7], [4.19, 11.15, 4.22], [0.46, 1.91, 2.32], [12.94, 6.71, 0.65], [1.89, 6.27, 4.05], [5.48, 6.83, 7.24], [12.38, 4.38, 3.63], [0.05, 0.62, 10.33], [3.31, 0.34, 2.24], [2.89, 3.28, 3.89], [11.16, 3.48, 7.44], [9.13, 1.03, 11.3], [5.85, 1.59, 8.55], [11.27, 11.53, 12.66], [12.01, 7.46, 3.4], [6.49, 2.19, 1.5], [2.76, 5.13, 11.82], [4.86, 4.34, 8.91], [9.68, 5.67, 2.13], [8.28, 3.4, 9.62], [12.74, 8.83, 5.98], [1.85, 0.45, 4.91], [4.49, 4.78, 1.72], [12.84, 5.9, 10.72], [3.05, 2.0, 7.26], [12.43, 11.61, 4.99], [4.74, 9.74, 11.9], [9.3, 12.03, 3.95], [3.03, 4.86, 6.55], [3.47, 2.36, 0.23], [10.62, 6.21, 8.82], [0.18, 5.77, 6.72], [10.41, 6.74, 5.89], [2.03, 8.08, 11.73], [5.79, 4.22, 11.65], [12.89, 11.01, 8.34], [10.31, 11.38, 9.96], [2.59, 8.03, 6.53], [6.96, 12.44, 6.11], [3.06, 2.22, 10.4], [9.65, 5.92, 11.73], [9.61, 9.56, 5.33], [11.3, 1.47, 5.06], [0.2, 9.63, 0.74], [9.96, 2.55, 2.45], [6.12, 8.97, 9.52], [10.15, 8.53, 0.24], [6.15, 1.11, 11.61], [0.97, 3.65, 8.88], [7.25, 7.93, 12.52], [7.17, 4.23, 3.49], [3.57, 12.54, 11.61], [5.09, 9.51, 1.95], [7.93, 10.34, 7.86], [8.02, 10.31, 1.59], [8.65, 0.07, 1.01], [1.1, 0.19, 12.98], [1.71, 9.41, 3.57], [2.99, 9.54, 9.15]]}}, "density": {"method": "The volume that VASP's r²SCAN gave after the learned potential's quench.", "known_error": "Against 31 measured amorphous metals it was 3% high on average, and its root-mean-square error in a change was 9%.", "g_per_cm3": 5.76}, "resistivity": {"method": "Calculated by the Kubo–Greenwood formula, in r²SCAN without spin, by our plane-wave PAW DFT code, at 500 eV on a shifted 3×3×3 mesh. The formula's delta function is broadened to a half-width of 0.1 eV at 1/e of its height. The conductivity is averaged over the axes. The structure is VASP's relaxed one, with no thermal motion, so the temperature enters only by the Fermi function. Spin–orbit coupling, localisation beyond the cell, and a real sample's impurities, voids and surfaces are left out.", "known_error": "It narrowly missed our bar on 93 measured amorphous metals with under 40% of Mn, Fe and Co. It was about 10% low on average, and the root-mean-square error of the logarithm was 26% (32% among films), against 53% for one constant. By a split made afterwards, the 71 that are based on transition metals give 21% against 28%, with 83% of clearly different pairs in the right order, where our bar is 85%. All ten that measure over 300 µΩ cm came out at 0.4 to 0.7 of that. Only one of the 93 held nitrogen, and none was a boride or phosphide of an early transition metal.", "cautions": ["Some of these results are doubtful; see the notes after them."], "at_300_k_microohm_cm": 165.0, "at_other_broadenings_microohm_cm": {"0.05 eV": 174.0, "0.2 eV": 157.0, "0.4 eV": 150.0}, "notes_on_the_results": {"cautions": ["In this cell, the program found no broadening at which the conductivity is level at 300 K.", "Among the checked alloys that were calculated at 100 to 200 µΩ cm, one constant did as well as this method (22%), so a small difference from another such alloy may not be real."]}}, "density_of_states": {"method": "Our sums over the same levels, in r²SCAN without spin, by our plane-wave PAW DFT code, each broadened by exp(−x²/s²) with s = 0.15 eV, and counting both spins.", "known_error": "It wasn't checked against measurements. A measured Sommerfeld coefficient is larger than the bare one, by the electrons' coupling to vibrations and spins.", "at_the_fermi_level_per_ev_and_atom": 1.1}, "run_times": ["r²SCAN ground state and Kubo–Greenwood sums in our DFT code (105 atoms): 447 s on 16 vCPUs (AMD EPYC)."]}